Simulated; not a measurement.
{"formula": "GaAlF6", "space_group": "R-3", "property": "point defect", "of": {"defect": "Pm on Ga's site"}, "method": {"name": "r²SCAN supercell at one k-point, searched from several starting structures in PBEsol, relaxed in VASP, given its energies by single points in our DFT code, corrected for its size, and set against HSE06's band edges, with the 4f electrons of Pm held in the core, as many as Pm³⁺ has", "program": "VASP 6.6.1 for the supercells' structures, with our DFT code for their energies, our DFT code for the band edges and the permittivity, and pydefect 0.10.1 for the correction", "known_error": "This sort of defect wasn't checked systematically, but donors' levels deeper than 0.1 eV were 0.4 eV from measured ones on average, and anion vacancies' 0.6 eV; any level at which the 4f shell of Pm gains or loses an electron is missing, and so is any charge that needs one, and localised holes were up to 0.8 eV too deep; formation energies were 0.5 eV off for Schottky and Frenkel pairs, nearly all in halides, and a like calculation of neutral oxygen vacancies was 0.8 eV off. All those tests but the oxygen vacancies' had VASP's energies for the supercells, and not our DFT code's. The cells weren't relaxed again in our DFT code, which would usually change the energies only slightly. A capture's relaxation and emission peak are more sensitive to that."}, "notes": ["Charges from +2 to −2 were calculated, in a supercell of 64 atoms whose images lie 9.8 Å apart. There, at one mean-value k-point, away from Γ, VASP relaxed 18 defect structures with PBEsol, and then, with r²SCAN, the best at each charge that the defect held. A relaxation stops, often at its first step in the second functional, once it is predicted to gain under 4 meV more in the first or 8 meV in the second, and that gain is counted. One that runs out of steps may have up to 50 meV left. The size correction (after Kumagai and Oba) uses a static permittivity of 5.2 to 5.7 by axis.", "The remaining notes are on the crystal's structure and ground state.", "The gap of a halide in r²SCAN is typically 25 to 35% too narrow, by our tests."], "caution": "Some of these results are doubtful; see the notes after them.", "structure": {"cell": {"a": 4.903, "c": 12.792}, "sites": [["Ga", "3a", 0, 0, 0], ["Al", "3b", 0, 0, 0.5], ["F", "18f", 0.0082, 0.3986, 0.2481]], "relaxed_in": "r²SCAN", "starting_structure": "a calculated one from the Alexandria database"}, "values": {"host_band_gap_eV": 8.92, "stable_charges": [1, 0, -2], "further_charges_may_be_stable": true, "transition_levels": [{"charges": "+1/0", "above_valence_band_eV": 2.09, "below_conduction_band_eV": 6.84, "kind": "hole localised at the defect"}, {"charges": "0/-2", "above_valence_band_eV": 8.86, "below_conduction_band_eV": 0.06}], "formation_energy_with_fermi_level_at_valence_band_top_eV": {"+1": -0.28, "0": 1.8, "-1": 10.72, "-2": null}, "formation_energy_with_fermi_level_in_mid_gap_eV": 1.8, "growth_for_these_energies": {"favours_the_defect": "most", "chemical_potentials_from_elements_at_0_K_eV": {"Pm": -6.28, "Ga": 0.0}, "in_equilibrium_with": ["solid GaF₃ from the Materials Project", "solid PmF₃ (structure by analogy)"]}, "unpaired_electrons_outside_4f_shells": {"+1": 1, "0": 0, "-2": 0}, "capture_of_a_carrier": {"charge_before": 1, "captures": "electron", "zero_phonon_line_eV": 6.84, "relaxation_energy_eV": 2.7, "mean_phonon_energy_meV": 58, "huang_rhys_factor": 46.7, "classical_barrier_to_nonradiative_capture_eV": 1.59, "emission_peak_if_radiative_eV": 4.14, "emission_width_at_300_K_eV": 1.04}}, "ground_state": {"method": "r²SCAN", "program": "our DFT code", "energy_above_hull_meV_per_atom": 4, "magnetic_order": "none"}, "notes_on_the_results": {"notes": ["Aligned by the mean electrostatic potential, HSE06's valence-band top lies 1.15 eV below r²SCAN's, and its conduction-band bottom 0.36 eV above r²SCAN's, whose gap is 7.41 eV with the supercell's settings. Unless it is said below, a deep level stays put while those edges move, so its depth changes by that edge's shift.", "The formation energies and levels are from single points in our DFT code with r²SCAN, at the same k-point, on the structures that VASP relaxed: the perfect cell's and the defect's at charges of +2, +1, 0, −1 and −2, and also as the trapped hole distorts it. The elements' energies are our DFT code's too, as the chemical potentials are. The structures, the spins, the orbitals that decide which states count and the relaxation that follows a capture are VASP's. So are r²SCAN's own gap and band edges above, and the energy by which the perfect crystal traps a carrier, which therefore compares only roughly with the energies here. Our DFT code holds the 4f electrons of Pm in the core too, with an f projector that was set by agreement with VASP.", "At the level (+1/0) the hole is localised on a pair of F that were 2.46 Å apart. Its energy is taken from the orbital that it empties, in the distorted cell with that orbital filled, since r²SCAN would spread it out, and moves with the valence-band top from r²SCAN to HSE06. The level (0/−2) takes more than one electron at once, but there the charge −1 lies 0.05 eV higher, so near that a negative U isn't shown.", "At a charge of 0, it has 6 F at 2.20 Å, where Ga had 6 F at 1.89 Å. At a charge of −2, it has 7 F at 2.20 to 2.36 Å, where Ga had 6 F at 1.89 Å, and lies 0.4 Å off the site, and 2 F atoms have moved 0.9 to 1.1 Å off their sites. At a charge of +1 the defect has the localised hole. It is shared by two F, which close from 2.46 to 2.00 Å and hold 51% and 45% of its orbital.", "These energies put the crystal 4 meV per atom above its competing phases of other formulas, which is within the functional's error, so it is taken as level with them, which narrows the chemical potentials' range or fixes them.", "At a charge of +1 the defect can capture an electron from the conduction-band bottom, which frees 6.84 eV. The atoms then move, and give 2.70 eV to phonons, so the emission peaks at 4.14 eV. Of that relaxation, 0.63 eV is the correction for the cell's size, mostly for the ions' polarisation beyond it. The motion and its forces are only those within the cell. By the forces that set off that motion, the phonons' mean energy is 58 meV, and so the Huang–Rhys factor is 47. That makes the band 0.93 eV wide at half its height in the cold, and 1.04 eV at 300 K. The two states' parabolas cross 1.6 eV up, which is the classical barrier to capture without light. Any error in HSE06's gap passes into these energies. Stiff modes rule the phonons' mean energy, so the Huang–Rhys factor is a lower bound. This isn't the light of a transition within Pm's own d or f shells, which wasn't calculated. The electron is taken from its band's edge, though by this method it first traps itself in this crystal, by 0.82 eV, which would lower the zero-phonon line by as much. In our tests in GaN, this method's emission peaks were 0.15 to 0.9 eV too low.", "The 4f electrons of Pm are held in the core, so any band edge, level or trapping that they would bring is left out. That near the conduction-band bottom, and at so high a charge, (0/−2) may not lie in the gap at all, given the error of the correction for the cell's size.", "Where this defect's charge is +2, −1 or −2, an atom has left its site, or a carrier lies some way off, so the defect has no clear centre. The size correction's point charge is then put at whichever of several places, among the defect's parts, makes the correction largest. One point charge describes so extended a defect only roughly, so those energies and their levels are less sure.", "By this method a hole also traps itself in the perfect crystal, by 1.74 eV, so no more than the rest of its depth binds it to the defect.", "F₂ is taken as no richer than at 1000 K and 1 bar, and all else is at 0 K. With the Fermi level near enough to the valence-band top its energy may be below zero, and if so it would form until it had pushed the Fermi level back. The supercell's shape and volume were held, and the strain around this Pm reaches its images, so the formation energies may be too high or too low.", "The level (0/−2) lies inside r²SCAN's own conduction band, and would leave the gap if it moved with that edge to HSE06's. By this method, the last electron at a charge of −2 is bound hardly more deeply, if at all, than one that traps itself in the perfect crystal, which gains 0.82 eV with its self-interaction avoided. So it may belong or pass to the host, and that charge may not be stable. An electron that might trap itself beside it wasn't sought. Only the nearest neighbours are listed, so longer bonds may be left out. HSE06 often makes so wide a gap too narrow, by a few tenths of an eV or, in the widest, by over 2 eV, so levels may lie further from one edge or both than is given, and one just inside the true gap may be missed. The edges' error also passes into the formation energies of charged states, and of those with a shallow or localised carrier.", "At one or more charges, the potentials at the distant atoms, on which the correction for the supercell's size is aligned, disagree among themselves. So that correction is unusually uncertain there, and the values that it's likeliest to spoil aren't given."]}, "run_times": {"this_property": ["Our DFT code, r²SCAN single point (8 atoms, 100 k-points): 5 s on 4 vCPUs (AMD EPYC).", "Our DFT code, HSE06 single point with band energies (8 atoms, 4×4×4 k-mesh, bands at 1 k-point): 15 s on 16 vCPUs (AMD EPYC).", "Our DFT code, r²SCAN single point with band energies (8 atoms, 6×6×6 k-mesh, bands at 4 k-points): 6 s on 4 vCPUs (AMD EPYC).", "Our DFT code, r²SCAN DFPT Γ-point phonons, permittivity and Born charges with their ground state (8 atoms, 100 k-points, further k-points of its own for the field's response): 11 s on 16 vCPUs (AMD EPYC).", "pydefect, finite-size charge corrections, 22 runs: 2 to 3 s each on 4 vCPUs, summing to 46 s.", "Our DFT code, r²SCAN single point, 6 runs (64 atoms, 1 k-point): from 9 s to 20 s (spin-polarised, charged cell) on 16 vCPUs (Intel Xeon), summing to 86 s.", "Our DFT code, r²SCAN single point (64 atoms, 1 k-point): 11 s on 4 vCPUs (Intel Xeon).", "Our DFT code, r²SCAN single point with band energies (8 atoms, 6×6×6 k-mesh, bands at 18 k-points): 16 s on 4 vCPUs (Intel Xeon).", "Its runs, timed or not, include those on the perfect crystal, and any on an element, but not those behind its hull of competing phases."]}}